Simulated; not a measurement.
{"formula": "Y4Te3S4", "space_group": "C2/m", "property": "Seebeck coefficient against doping and temperature", "of": {"carriers": "electrons"}, "method": {"name": "Boltzmann equation at a constant relaxation time, on HSE06's bands with spin–orbit coupling, as our own script fitted them to its levels and r²SCAN's", "program": "The DFT code and BoltzTraP2 26.3.1", "known_error": "In our only tests with gaps over 1 eV in r²SCAN, on three oxides and TiCoSb, whose gaps reach 2.2 eV, it fell short of all 14 measured coefficients, typically by a third."}, "notes": ["BoltzTraP2 interpolated the bands from 604 k-points that symmetry leaves distinct, and misses further points near the edges by about 1 meV.", "Each mass is that of one parabolic band with as many electrons and the same conductivity or Seebeck coefficient.", "While one sign of carrier conducts, the coefficient depends on how the relaxation time changes with energy, and not on its length. The second set of values has scattering in proportion to the density of states, which in doped crystals missed measurements by more, nearly always falling short, and sometimes had the wrong sign.", "The highest power factor is sought among the dopings of 10¹⁷ to 10²¹ per cm³ that give the coefficient the carriers' own sign, and leave the Fermi level within 0.5 eV of the gap.", "Doping only moves the Fermi level in the static crystal's bands, which is crude at 10²¹ per cm³. Phonon drag and polarons are left out, and whether the crystal can be so doped or so heated isn't calculated.", "The remaining notes are on the crystal's structure and ground state.", "The gap in r²SCAN+rVV10 is typically 20 to 30% too narrow, by our tests."], "caution": "Some of these results are doubtful; see the notes after them.", "values": {"net_doping_per_cm3": [1e+18, 1e+19, 1e+20, 1e+21], "seebeck_coefficient_microvolt_per_K": {"300 K": [-518, -327, -185, -61], "600 K": [-663, -466, -276, -94], "900 K": [-706, -508, -311, -113]}, "seebeck_coefficient_with_scattering_by_density_of_states_microvolt_per_K": {"300 K": [-413, -221, -65, -82], "600 K": [-557, -361, -188, -103], "900 K": [-646, -449, -263, -116]}, "seebeck_coefficient_by_axis_microvolt_per_K": {"best conducting": {"300 K": [-523, -333, -191, -63], "600 K": [-667, -470, -280, -94], "900 K": [-708, -510, -312, -111]}, "second": {"300 K": [-468, -275, -112, 8], "600 K": [-574, -377, -188, -130], "900 K": [-631, -433, -239, -222]}, "third": {"300 K": [-476, -283, -127, -14], "600 K": [-603, -406, -222, -35], "900 K": [-716, -519, -333, -83]}}, "conductivity_over_relaxation_time_1e18_per_ohm_m_s": {"300 K": [0.073, 0.72, 6.8, 59], "600 K": [0.064, 0.64, 6.2, 56], "900 K": [0.059, 0.59, 5.8, 53]}, "conductivity_over_relaxation_time_by_axis_1e18_per_ohm_m_s": {"best conducting": {"300 K": [0.2, 2.0, 19, 170], "600 K": [0.18, 1.8, 18, 160], "900 K": [0.17, 1.7, 17, 160]}, "second": {"300 K": [0.014, 0.13, 0.95, 2.2], "600 K": [0.0065, 0.063, 0.53, 2.2], "900 K": [0.004, 0.04, 0.36, 3.1]}, "third": {"300 K": [0.0083, 0.08, 0.61, 1.8], "600 K": [0.0045, 0.044, 0.39, 2.0], "900 K": [0.0036, 0.036, 0.34, 1.9]}}, "fermi_level_above_the_conduction_band_bottom_eV": {"300 K": [-0.08, -0.02, 0.06, 0.19], "600 K": [-0.24, -0.12, 0.01, 0.19], "900 K": [-0.43, -0.25, -0.06, 0.18]}, "conductivity_mass_in_electron_masses": {"300 K": [0.39, 0.39, 0.41, 0.48], "600 K": [0.44, 0.44, 0.45, 0.5], "900 K": [0.48, 0.48, 0.48, 0.53]}, "seebeck_mass_in_electron_masses": {"300 K": [1.2, 1.3, 1.8, 2.1], "600 K": [1.9, 1.9, 2.0, 1.7], "900 K": [1.7, 1.7, 1.7, 1.4]}, "highest_power_factor_over_relaxation_time_1e10_W_per_m_K2_s": {"300 K": 38, "600 K": 69, "900 K": 85}, "doping_at_that_power_factor_per_cm3": {"300 K": 4e+20, "600 K": 4e+20, "900 K": 5e+20}, "seebeck_coefficient_at_that_power_factor_microvolt_per_K": {"300 K": -123, "600 K": -167, "900 K": -181}, "gap_of_these_bands_eV": 2.01}, "structure": {"cell": {"a": 6.714, "b": 13.805, "c": 6.7, "beta": 103.14}, "sites": [["Y", "8j", 0.2397, 0.3392, 0.7442], ["Te", "2a", 0, 0, 0], ["Te", "4i", 0.3674, 0, 0.6345], ["S", "4g", 0, 0.2826, 0], ["S", "4h", 0, 0.2115, 0.5]], "relaxed_in": "r²SCAN+rVV10", "starting_structure": "a calculated one, made by putting other elements into a structure from the Materials Project or the Crystallography Open Database and relaxing it with the learned potential PET-OMat"}, "ground_state": {"method": "r²SCAN+rVV10", "program": "dft", "energy_above_hull_meV_per_atom": 0, "magnetic_order": "none"}, "notes_on_the_results": {"notes": ["The bands are r²SCAN's, corrected by a fit to HSE06's own levels at 38 k-points. Near the edges the fit misses a point that is left out of it by about 3 meV, on average.", "The bands have a gap of 2.01 eV, against a gap of 1.61 eV in r²SCAN with spin–orbit coupling.", "Within 0.3 eV of their bottom, the conduction bands have minima at the zone-boundary point k = (0, 0, 0.5) (one valley) and at the zone-boundary point k = (0.5, 0.5, 0) (one valley, 0.11 eV higher). Here k is in the reciprocal axes of the conventional cell. Valleys with a barrier of under 15 meV between them count as one.", "The values without an axis are for grains of all orientations side by side. In so low a symmetry the axes are the conductivity's principal ones, which are found anew at each doping and temperature. It can conduct under 5% as well along the second and along the third as it does at best, so the coefficient there is of little use."]}, "run_times": {"this_property": ["r²SCAN single point, 2 runs (11 atoms): 6 s (36 k-points) and 21 s (135 k-points) on 4 vCPUs (AMD EPYC).", "r²SCAN single point with band energies (11 atoms, 36 k-points, bands at 80 k-points): 9 s on 16 vCPUs (AMD EPYC).", "r²SCAN single point with band energies (11 atoms, 36 k-points, bands at 36 k-points): 12 s on 4 vCPUs (AMD EPYC).", "r²SCAN+SOC single point with band energies, 11 runs (11 atoms, 36 k-points): from 7 s (bands at 7 k-points) to 86 s (bands at 125 k-points) on 16 vCPUs, summing to 6.6 min.", "Gaussian-process model of a hybrid's correction to the bands, 3 runs: 2 s each on 4 vCPUs (AMD EPYC), summing to 6 s.", "HSE06+SOC single point with band energies, 2 runs (11 atoms, 12 k-points, light settings): 2.6 min (bands at 18 k-points) and 3.4 min (bands at 14 k-points) on 16 vCPUs (Intel Xeon).", "BoltzTraP2, band interpolation and Boltzmann transport (11 atoms, 9 bands, 604 irreducible k-points): 25 s on 4 vCPUs (AMD EPYC).", "BoltzTraP2, band interpolation and search for valleys (11 atoms, 9 bands, 604 irreducible k-points): 18 s on 4 vCPUs (AMD EPYC).", "Together these used 3.5 vCPU-hours."]}}